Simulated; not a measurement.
{"formula": "Ba2OS", "space_group": "R-3m", "property": "effective masses", "method": {"name": "r²SCAN+rVV10 without spin–orbit coupling or phonons, as the bare bands' conductivity masses, averaged over each edge's carriers at 300 K", "program": "The DFT code and BoltzTraP2 26.3.1", "known_error": "In our tests against HSE06 with spin–orbit coupling, r²SCAN's mean masses were 8% off for the electrons of 12 semiconductors and 13% off for the holes of nine, which were mostly too light."}, "notes": ["A carrier's mass is the harmonic mean over directions.", "The distance to the next band is the least at one k-point, among the states within 0.1 eV of the edge.", "Coordinates of k are in the reciprocal axes of the conventional cell.", "The remaining notes are on the crystal's structure and ground state.", "The gap in r²SCAN+rVV10 is typically 20 to 30% too narrow, by our tests."], "values": {"electron_mass_mₑ": 0.48, "electron_masses_by_direction_mₑ": {"in the ab plane": 0.47, "along c": 0.51}, "electron_density_of_states_mass_mₑ": 1.2, "effective_density_of_conduction_states_at_300_K_per_cm3": 3.1e+19, "conduction_bottom_at": "zone-boundary point k = (0, 0.5, 1)", "distance_to_the_next_conduction_band_eV": 2.91, "hole_mass_mₑ": 1.2, "hole_masses_by_direction_mₑ": {"in the ab plane": 1.0, "along c": 1.6}, "hole_density_of_states_mass_mₑ": 2.5, "effective_density_of_valence_states_at_300_K_per_cm3": 1e+20, "valence_top_at": "Γ", "distance_to_the_next_valence_band_eV": 0.0}, "structure": {"cell": {"a": 4.184, "c": 20.736}, "sites": [["Ba", "6c", 0, 0, 0.2614], ["O", "3a", 0, 0, 0], ["S", "3b", 0, 0, 0.5]], "relaxed_in": "r²SCAN+rVV10", "starting_structure": "a calculated one from the Open Quantum Materials Database"}, "ground_state": {"method": "r²SCAN+rVV10", "program": "dft", "energy_above_hull_meV_per_atom": 85, "magnetic_order": "none"}, "notes_on_the_results": {"notes": ["Two bands meet at the valence top, to within 5 meV."]}, "run_times": {"this_property": ["r²SCAN+rVV10 single point with band energies, 6 runs (4 atoms, 108 k-points): from 6 s (bands at 58 k-points) to 17 s (bands at 320 k-points) on 4 vCPUs (Intel Xeon), summing to 61 s.", "BoltzTraP2, band interpolation and Boltzmann transport (4 atoms, 4 bands, 745 irreducible k-points): 32 s on 4 vCPUs (AMD EPYC).", "Together these used 6.2 vCPU-minutes."]}}